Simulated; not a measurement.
{"material": "3 layers of H-MoTe₂, stacked as AbA CaC AbA, in a vertical field", "series": ["3 layers of H-MoTe₂, stacked as AbA CaC AbA: the vertical field changes"], "method": "Plane-wave PAW DFT in VASP, for free-standing layers, in r²SCAN+rVV10, rev-vdW-DF2 and LDA at 380 eV and 12×12 k-points. Each method's structures were relaxed with no field or carriers, and their atoms are held, so only the electrons respond. A uniform field is applied across the layers, with a dipole correction. The stated field is the one in the vacuum, which is D/ε₀, and is positive upward. HSE06 gives single points on the r²SCAN+rVV10 structures, at 350 eV and 9×9 k-points. Levels are generalised Kohn–Sham ones, on the mesh and the lines of symmetry, or for HSE06 on its mesh and at the main method's edges and valleys. There is no spin or spin–orbit coupling. Each layer's type of structure is assumed, and it may never have been made in that form. The FFT grids are set by hand, so that compared runs share them, and VASP warns wherever one is under its accurate size.", "definitions": "A stacking's letters are its planes' sites from the bottom, with capitals for the anions and a space between layers. The potential's step is the electrostatic potential in the vacuum above less that below, and so is positive where the dipole points up. Here the applied field's own drop is taken out, so the step has the layers' own dipole and the induced one. The screened thickness is the step's slope against the field, which for a uniform slab is its thickness times 1 − 1/ε. A gap is null where it wasn't calculated, or where the vacuum's own levels come near the conduction edge. Each list runs over the stated points.", "known_errors": ["The response to a field wasn't checked against measurements. With no field, r²SCAN+rVV10's steps are 10% off measured ones in bilayers and 20% in thicker stacks, for BN and dichalcogenides. It puts MoS₂'s above those of WS₂, MoSe₂ and WSe₂, where the one study of all four puts it lowest.", "With the atoms held, the lattice's own response is missing.", "Band edges and gaps weren't checked against measurements. These methods' gaps, HSE06's included, are usually under a free layer's quasiparticle gap."], "fields_V_per_nm": [-2, -1, -0.4, 0, 0.4, 1, 2], "stack": {"potential's_step_mV": {"r²SCAN+rVV10": [-3776.1, -1887.9, -755.3, 0.0, 755.3, 1887.9, 3776.7], "rev-vdW-DF2": [-3838.1, -1918.7, -767.6, 0.0, 767.6, 1918.8, 3839.7], "LDA": [-3795.2, -1898.9, -759.7, 0.0, 759.6, 1898.9, 3796.1], "HSE06": [-3747.0, null, null, 0.0, null, null, 3746.9]}, "screened_thickness_A": {"r²SCAN+rVV10": 18.88, "rev-vdW-DF2": 19.19, "LDA": 18.98, "HSE06": 18.73}, "gap_eV": {"r²SCAN+rVV10": [0.836, 1.006, 1.076, 1.089, 1.076, 1.006, 0.837], "rev-vdW-DF2": [0.781, 0.867, 0.899, 0.902, 0.899, 0.867, 0.782], "LDA": [0.796, 0.847, 0.859, 0.862, 0.859, 0.847, 0.797], "HSE06": [1.144, null, null, 1.423, null, null, 1.144]}}, "r²SCAN+rVV10_structure_of_the_stack": {"cell_A": [[3.0624, -1.7681, 0.0], [3.0624, 1.7681, 0.0], [0.0, 0.0, 32.0]], "fractional_positions": {"Te": "0.0000 0.0000 0.2199; 0.0000 0.0000 0.3323; 0.6667 0.6667 0.4438; 0.6667 0.6667 0.5562; 0.0000 0.0000 0.6677; 0.0000 0.0000 0.7801", "Mo": "0.3333 0.3333 0.2761; 0.0000 0.0000 0.5000; 0.3333 0.3333 0.7239"}}, "run_times": ["r²SCAN+rVV10 relaxation in VASP, 2 runs (3 atoms): 48 to 109 s each on 8 vCPUs (AMD EPYC, Intel Xeon).", "r²SCAN+rVV10 relaxation in VASP (9 atoms): 251 s on 16 vCPUs (Intel Xeon).", "r²SCAN+rVV10 single point and bands in a field in VASP, 6 runs (9 atoms): 241 to 1,053 s each on 16 vCPUs (AMD EPYC, Intel Xeon).", "r²SCAN+rVV10 single point and bands in VASP (9 atoms): 208 s on 16 vCPUs (AMD EPYC).", "rev-vdW-DF2 relaxation in VASP, 2 runs (3 to 9 atoms): 74 to 295 s each on 8 vCPUs (AMD EPYC).", "rev-vdW-DF2 single point and bands in a field in VASP, 6 runs (9 atoms): 118 to 386 s each on 16 vCPUs (AMD EPYC, Intel Xeon).", "rev-vdW-DF2 single point and bands in VASP (9 atoms): 128 s on 16 vCPUs (AMD EPYC).", "LDA relaxation in VASP, 2 runs (3 to 9 atoms): 40 to 226 s each on 8 vCPUs (AMD EPYC).", "LDA single point and bands in a field in VASP, 6 runs (9 atoms): 96 to 271 s each on 16 vCPUs (AMD EPYC).", "LDA single point and bands in VASP (9 atoms): 86 s on 16 vCPUs (AMD EPYC).", "HSE06-D3(BJ) single point in VASP, 3 runs (9 atoms): 1,726 to 2,327 s each on 32 vCPUs (AMD EPYC, Intel Xeon)."]}